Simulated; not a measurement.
{"formula": "KBr", "space_group": "Fm-3m", "property": "the optical frequencies, with the atoms that move in each", "method": {"name": "lattice dynamics at Γ, starting from the crystal as relaxed in PBE", "program": "our DFT code", "run_in": "PBE", "as_run": ["Our DFT code calculated the vibrations at Γ by perturbation theory in PBE, for the relaxed crystal."], "in_general": "The harmonic frequencies at the zone centre of the primitive cell are calculated in the ground state's own method and magnetic order, for a metal or an insulator. They leave out the longitudinal shift, anharmonicity and the rest of the zone, so they can't show that a crystal is stable. Against 15 or more crystals' measurements, r²SCAN's and HSE06's highest frequency was typically 2 or 3% off, more if soft. Our DFT code gives the force constants, or VASP the forces on displaced atoms, from which our own scripts take them. The scripts impose the crystal's symmetry and the acoustic sum rule, and find the modes."}, "notes": ["Our DFT code calculated the vibrations at Γ by perturbation theory in PBE, for the relaxed crystal."], "structure": {"cell": {"a": 6.705}, "sites": [["K", "4a", 0, 0, 0], ["Br", "4b", 0.5, 0.5, 0.5]], "relaxed_in": "PBE", "starting_structure": "a measured one from the Crystallography Open Database"}, "values": {"lowest_optical_vibration_at_Γ_in_cm⁻¹": 100, "highest_vibration_at_Γ_without_the_longitudinal_shift_in_cm⁻¹": 100}, "notes_on_the_results": {"notes": ["Optical vibrations at Γ in cm⁻¹: 100 (×3). Its kinetic energy is 67% K and 33% Br. In a polar crystal these are the transverse frequencies.", "Each element's frequency in cm⁻¹, if one of its atoms moved in every primitive cell, all in step, with the other atoms held, as a root mean square over sites and directions: K 82 and Br 57. The root mean square of all the frequencies at Γ, with the three acoustic ones as zero, is 71 cm⁻¹."]}, "run_times": {"this_calculation": ["Our DFT code, PBE DFPT Γ-point phonons with their ground state (2 atoms, 5×5×5 k-mesh): 2 s on 4 vCPUs (Intel Xeon)."]}}